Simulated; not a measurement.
{"formula": "Ba3AlF9", "space_group": "Pnma", "property": "lattice thermal conductivity", "of": {"temperature_K": 300}, "method": {"name": "the phonons' Boltzmann equation with three-phonon, four-phonon and isotope scattering, and wave-like tunnelling between branches, on forces from r²SCAN", "program": "The DFT code, phono3py 4.13 and FourPhonon 1.3, with our own scripts for the force constants", "known_error": "In our tests near 300 K, some in PBEsol, crystals that were too anharmonic for this method or had imaginary modes came out at 0.3 to 4 times the measured value."}, "notes": ["An element's sites are numbered in the order in which the structure lists them.", "Wavevectors q are in the reciprocal axes of the conventional cell.", "The remaining notes are on the crystal's structure and ground state.", "The gap of a halide in r²SCAN is typically 25 to 35% too narrow, by our tests."], "caution": "Some of these results are doubtful; see the notes after them.", "values": {"conductivity_W_per_m_K": null}, "structure": {"cell": {"a": 10.072, "b": 5.543, "c": 14.835}, "sites": [["Ba", "4c", 0.053, 0.25, 0.1015], ["Ba", "4c", 0.1699, 0.25, 0.5429], ["Ba", "4c", 0.2653, 0.25, 0.8202], ["Al", "4c", 0.4788, 0.25, 0.1682], ["F", "4c", 0.1381, 0.25, 0.275], ["F", "4c", 0.3281, 0.25, 0.1011], ["F", "4c", 0.3601, 0.25, 0.6523], ["F", "8d", 0.0458, 0.0179, 0.4071], ["F", "8d", 0.0812, 0.5192, 0.7413], ["F", "8d", 0.1491, 0.0032, 0.9567]], "relaxed_in": "r²SCAN", "starting_structure": "a measured one from the Crystallography Open Database"}, "ground_state": {"method": "r²SCAN", "program": "dft", "energy_above_hull_meV_per_atom": 8, "magnetic_order": "none"}, "notes_on_the_results": {"notes": ["The conductivity isn't settled, since at 300 K the calculated widths of its phonons are on average 15.5% of their frequencies, counting none as over 100%, and we trust this perturbation theory only up to 8%. Without four-phonon scattering, whose calculated rates are unsure once they are so high, the mean width would be 8.7%. The fitted force constants give no imaginary phonon.", "The solution itself came to 0.54 W/(m K), as a mean over directions. That and the figures below may be far off, and count as no values. In our tests, crystals that were too anharmonic mostly came out at 0.4 to 0.9 times their measured conductivities, but CuI at 4 times. The force constants were fitted to the forces in 36 randomly displaced supercells, with Born charges found by perturbation theory with r²SCAN.", "By direction, the solution came to 0.45 W/(m K) along a, 0.69 along b and 0.48 along c.", "The heat capacity is 2.26 MJ/(m³ K). In displacements as large as classical thermal motion's, the cubic forces are 18% of the harmonic ones. The strongest bonds set that figure, which says little of a loosely held atom. Over all the modes, most of which carry little heat, the phonons' widths are on average 15.5% of their frequencies, and would be 8.7% without four-phonon scattering. Four-phonon collisions make 35% of the scattering of those that carry the heat.", "Half of the heat is carried by phonons below 129 cm⁻¹, and nine tenths below 417, in a spectrum that reaches 659 and whose widest gap runs from 430 to 531. Half is carried by free paths of over 0.52 nm, in modes that hold 5.7% of the heat capacity. Half is carried by phonons that are faster than 1.2 km/s, and half by those that live longer than 0.44 ps. These medians follow whichever modes still carry the heat, so more scattering can raise them.", "By frequency, in steps of 100 cm⁻¹ from zero, the shares of the heat are 45, 15, 18, 9, 5 and 3%, with 5% above 600. By branch, counted from the lowest at each wavevector, the first 6 carry 7, 8, 8, 3, 1 and 2%, and the other 150 together 72%.", "These are the 8 modes with the largest shares of the heat on this mesh of 63 wavevectors, each with its number of equivalent wavevectors, its frequency, speed and lifetime, and their joint share: branch 11 at q = (1/3, 0, 1/3), ×4, 55 cm⁻¹, 3.0 km/s, 0.95 ps, 3.6%; branch 3 at q = (0, 0, 1/3), ×2, 18 cm⁻¹, 2.3 km/s, 3.5 ps, 3.1%; branch 3 at q = (1/3, 0, 1/3), ×4, 30 cm⁻¹, 2.2 km/s, 1.5 ps, 3.1%; branch 2 at q = (0, 1/7, 0), ×2, 21 cm⁻¹, 2.5 km/s, 1.9 ps, 2.3%; branch 4 at q = (0, 1/7, 0), ×2, 34 cm⁻¹, 3.6 km/s, 0.83 ps, 2.2%; branch 1 at q = (1/3, 1/7, 0), ×4, 28 cm⁻¹, 2.0 km/s, 1.2 ps, 1.9%; branch 1 at q = (0, 1/7, 1/3), ×4, 25 cm⁻¹, 2.0 km/s, 1.3 ps, 1.8%; branch 2 at q = (0, 1/7, 1/3), ×4, 26 cm⁻¹, 2.1 km/s, 1.1 ps, 1.7%. The modes nearest Γ also stand for the longer waves that the mesh misses, so their shares, and those of the lowest frequencies, depend on the mesh. The four-phonon rates are sampled at random, so the lifetime and share of a mode that is scattered mostly that way can be far off.", "It would be 39% higher without four-phonon scattering, the same with one isotope of each element, and the same by relaxation times, which treat every collision as resisting the flow. Tunnelling between modes gives 74% of it, or 0.40 W/(m K), which is left out of the shares of the heat above. Our own correction for the longest sound waves, which phono3py's mesh samples poorly, gives 2% of the conductivity. In grains of 100 nm, whose walls scatter every phonon, it is 0.54 W/(m K), or 100% as much. That includes 0.40 W/(m K) of tunnelling, which was calculated again with the walls' scattering added to the modes' widths. Of the heat in those grains, tunnelling aside, half is carried below 131 cm⁻¹ and nine tenths below 417, and the lowest three branches carry 23%. With tunnelling, the conductivity within such a grain is 0.45 W/(m K) along a, 0.69 along b and 0.48 along c. Tunnelling isn't calculated again for the mean values without four-phonon scattering and with one isotope of each element, but is held at 0.40 W/(m K).", "By the fitted force constants, the lowest optical mode at Γ is 17 cm⁻¹, moving the atoms mostly along b, with 68% of its kinetic energy on Ba (37% on Ba1 and 16% on Ba2) and 32% on F (14% on F5); and the lowest mode of the waves that double the cell, at q = (0, 0, 1/2), is 13 cm⁻¹, moving the atoms mostly along b, with 73% of its kinetic energy on Ba (36% on Ba1 and 20% on Ba2) and 26% on F. Under 40 cm⁻¹ the fit can be off by tens of cm⁻¹, and can hide a weak instability. A mode can be low because its atoms are heavy, so these shares needn't show which atom is held most loosely.", "At 300 K its phonons are strongly damped. Heat then also shifts their frequencies, which is left out, and can change the value by a third or more.", "A separate calculation of its harmonic spectrum, by frozen waves, found no imaginary mode at its own wavevectors."]}, "run_times": {"this_property": ["Drawing of randomly displaced supercells: 4 s on 4 vCPUs (Intel Xeon).", "r²SCAN single point, 40 runs: from 18 s (156 atoms, 2 k-points) to 72 s (156 atoms, 2×2×2 k-mesh) on 16 vCPUs, summing to 24 min.", "r²SCAN DFPT permittivity and Born charges with their ground state (52 atoms, 12 k-points, further k-points of its own for the field's response): 57 s on 16 vCPUs (AMD EPYC).", "phono3py and FourPhonon, phonon Boltzmann transport with three-phonon scattering and randomly sampled four-phonon processes, after a fit of force constants to given forces (52 atoms, 63 three-phonon q-points): 17 min on 16 vCPUs (AMD EPYC).", "Together these used 11 vCPU-hours."]}}